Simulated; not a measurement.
{"formula": "KGaW2O8", "space_group": "P-3m1", "property": "effective masses", "method": {"name": "r²SCAN without spin–orbit coupling or phonons, as the bare bands' conductivity masses, averaged over each edge's carriers at 300 K", "program": "The DFT code and BoltzTraP2 26.3.1"}, "notes": ["A carrier's mass is the harmonic mean over directions.", "The distance to the next band is the least at one k-point, among the states within 0.1 eV of the edge.", "Spin–orbit coupling on its heavy atoms can change the masses markedly.", "The remaining notes are on the crystal's structure and ground state.", "In a wide-gap oxide of Ti, V, Nb, Ta, Mo or W, the gap in r²SCAN is typically 0 to 15% below the measured edge of absorption, by our tests."], "caution": "Some of these results are doubtful; see the notes after them.", "values": {"electron_mass_mₑ": 3.4, "electron_masses_by_direction_mₑ": {"in the ab plane": 2.4, "along c": 22}, "electron_density_of_states_mass_mₑ": 10, "effective_density_of_conduction_states_at_300_K_per_cm3": 8e+20, "conduction_bottom_at": "M", "distance_to_the_next_conduction_band_eV": 0.08, "hole_mass_mₑ": 2.9, "hole_masses_by_direction_mₑ": {"in the ab plane": 2.6, "along c": 3.7}, "hole_density_of_states_mass_mₑ": 8.1, "effective_density_of_valence_states_at_300_K_per_cm3": 5.8e+20, "valence_top_at": "M", "distance_to_the_next_valence_band_eV": 0.0}, "structure": {"cell": {"a": 5.654, "c": 7.035}, "sites": [["K", "1a", 0, 0, 0], ["Ga", "1b", 0, 0, 0.5], ["W", "2d", "1/3", "2/3", 0.2562], ["O", "2d", "1/3", "2/3", 1.009], ["O", "6i", 0.1599, 0.8401, 0.3348]], "relaxed_in": "r²SCAN", "starting_structure": "a calculated one from the Open Quantum Materials Database"}, "ground_state": {"method": "r²SCAN", "program": "dft", "energy_above_hull_meV_per_atom": 34, "magnetic_order": "none"}, "notes_on_the_results": {"on_the_method": {"known_error": "We have no test on bands as narrow as its electrons', whose masses depend strongly on the functional, and whose real carriers often hop as small polarons, while in our tests the holes' masses of nine semiconductors were 13% off HSE06's."}}, "run_times": {"this_property": ["r²SCAN single point with band energies, 3 runs (12 atoms, 4×4×4 k-mesh): from 7 s (bands at 2 k-points) to 12 s (bands at 26 k-points) on 4 vCPUs (Intel Xeon), summing to 29 s.", "r²SCAN single point with band energies, 4 runs (12 atoms, 4×4×4 k-mesh): from 6 s (bands at 225 k-points) to 9 s (bands at 320 k-points) on 16 vCPUs, summing to 32 s.", "BoltzTraP2, band interpolation and Boltzmann transport (12 atoms, 10 bands, 512 irreducible k-points): 17 s on 4 vCPUs (Intel Xeon).", "Together these used 12 vCPU-minutes."]}}